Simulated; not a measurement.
{"material": "amorphous Sr₀.₈Dy₀.₂O₁.₁ on GaN", "family": "amorphous insulators on GaN and silicon carbide", "design": {"channel": "GaN", "host": "Sr", "guest": "Dy", "share": 0.2, "nitrogen": 0}, "what": "one periodic stack of amorphous Sr₀.₈Dy₀.₂O₁.₁ and GaN(0001), with two interfaces", "formula": "Dy10Ga120Sr40H18N120O64", "method": "Quenched from the melt with the learned potential PET-MAD, and partly relaxed in r²SCAN (our DFT code) with the channel's inner planes held. The barriers use this stack's line-up, HSE06 edges for the channel, and dielectric-dependent PBE0 edges for the vibrating glass. The channel is two mirrored halves, whose backs are capped with hydrogen and face each other across a gap.", "check_against_measurements": {"summary": "Barriers for holes were compared with 18 photoemission values from three groups, mostly of simple oxides on GaN. A change of insulator within one group's values was 0.63 eV off, against 1.03 eV for predicting no change, but among the metal oxides alone it was hardly better than predicting no change. Barriers for electrons failed the same check (1.6 eV off, no better than no change), and oxynitrides, the interface's own dipole and the other properties are unchecked.", "properties": {"barrier for holes": {"bar": "missed, with an error in a change of 0.63 eV, where 0.5 was allowed and predicting no change gives 1.03", "least_change_taken_as_resolved": "0.65 eV"}}, "failed": {"barrier for electrons": "an error in a change of 1.63 eV, against a bar of 0.50 and 1.60 for predicting no change"}}, "known_limit": "Against 12 measured cases on GaN and SiC, ten of this method's conduction edges were within about 0.8 eV, as often high as low. MgO's was about 3 eV too low, and that of an oxide of Al and Ti 1.5 eV too high. So a change in the barrier for electrons between insulators was no better than predicting none. Where our DFT code holds a lanthanide's 4f shell in the core, it uses pslibrary's PAW files with an added f projector. That projector was set by agreement with VASP, so a repeat in VASP isn't wholly independent.", "caveats": ["The learned potential treated Dy as Y. DFT has Dy with its 4f shell in the core, so the edges leave out any 4f levels.", "By our own rule, a cell is partly crystallised if its cations' strongest Bragg peak is over half a perfect crystal's. Glassy ones have 0.15 to 0.4 of it, and some lie between.", "The hybrid's gaps of these glasses can miss those of real films by about 2 eV either way. Silica's is 9.9 eV against a measured 8.9 (Afanas'ev and Stesmans, 2000), and MgO's barriers on GaN are 2.3 eV for holes and 0.1 for electrons, against a measured 1.2 and 2.8 (Supardan and colleagues, 2019)."], "quench_ps": 13.8, "partly_crystallised": false, "strongest_bragg_peak_of_the_cations": 0.302, "barriers_ev": {"electrons": 1.683, "holes": -0.296}, "r2scan_gap_at_one_k_point_ev": 0.862, "largest_force_left_ev_angstrom": 0.131, "structure_from_learned_potential": {"lattice_angstrom": [[9.567, 5.524, 0.0], [-9.567, 5.524, 0.0], [0.0, 0.0, 52.498]], "sites_fractional": [["Ga", 0.0018, 0.502, 0.5274], ["Ga", 0.1612, 0.819, 0.5366], ["Ga", 0.0196, 0.0055, 0.5361], ["Ga", 0.1677, 0.3447, 0.5362], ["Ga", 0.3502, 0.6706, 0.5364], ["Ga", 0.3326, 0.1657, 0.5275], ["Ga", 0.4958, 0.4878, 0.5364], ["Ga", 0.669, 0.8334, 0.5273], ["Ga", 0.4993, 0.0112, 0.5369], ["Ga", 0.6846, 0.3384, 0.5369], ["Ga", 0.8305, 0.6775, 0.5367], ["Ga", 0.8281, 0.1529, 0.5371], ["N", 0.1781, 0.6633, 0.5219], ["N", 0.3253, 0.9924, 0.5225], ["N", 0.1715, 0.1797, 0.5214], ["N", 0.338, 0.501, 0.5226], ["N", 0.5053, 0.8453, 0.5225], ["N", 0.5099, 0.3291, 0.5226], ["N", 0.6581, 0.659, 0.5219], ["N", 0.8446, 0.997, 0.5223], ["N", 0.6708, 0.1673, 0.5232], ["N", 0.8378, 0.5122, 0.5222], ["N", 0.003, 0.8326, 0.5229], ["N", 0.9924, 0.327, 0.5229], ["Ga", 0.1701, 0.6683, 0.4845], ["Ga", 0.3323, 0.9969, 0.4847], ["Ga", 0.1654, 0.1683, 0.4843], ["Ga", 0.334, 0.5002, 0.4856], ["Ga", 0.4985, 0.8348, 0.4847], ["Ga", 0.5033, 0.3349, 0.4848], ["Ga", 0.6656, 0.6636, 0.4845], ["Ga", 0.8369, 0.0018, 0.4847], ["Ga", 0.6672, 0.1667, 0.4859], ["Ga", 0.8318, 0.5016, 0.4846], ["Ga", 0.0003, 0.8331, 0.4858], ["Ga", 0.999, 0.3303, 0.4849], ["N", 0.0, 0.5, 0.4728], ["N", 0.1667, 0.8333, 0.4728], ["N", 0.0, 0.0, 0.4728], ["N", 0.1667, 0.3333, 0.4728], ["N", 0.3333, 0.6667, 0.4728], ["N", 0.3333, 0.1667, 0.4728], ["N", 0.5, 0.5, 0.4728], ["N", 0.6667, 0.8333, 0.4728], ["N", 0.5, 0.0, 0.4728], ["N", 0.6667, 0.3333, 0.4728], ["N", 0.8333, 0.6667, 0.4728], ["N", 0.8333, 0.1667, 0.4728], ["Ga", 0.0, 0.5, 0.4355], ["Ga", 0.1667, 0.8333, 0.4355], ["Ga", 0.0, 0.0, 0.4355], ["Ga", 0.1667, 0.3333, 0.4355], ["Ga", 0.3333, 0.6667, 0.4355], ["Ga", 0.3333, 0.1667, 0.4355], ["Ga", 0.5, 0.5, 0.4355], ["Ga", 0.6667, 0.8333, 0.4355], ["Ga", 0.5, 0.0, 0.4355], ["Ga", 0.6667, 0.3333, 0.4355], ["Ga", 0.8333, 0.6667, 0.4355], ["Ga", 0.8333, 0.1667, 0.4355], ["N", 0.1667, 0.6667, 0.4233], ["N", 0.3333, 1.0, 0.4233], ["N", 0.1667, 0.1667, 0.4233], ["N", 0.3333, 0.5, 0.4233], ["N", 0.5, 0.8333, 0.4233], ["N", 0.5, 0.3333, 0.4233], ["N", 0.6667, 0.6667, 0.4233], ["N", 0.8333, 1.0, 0.4233], ["N", 0.6667, 0.1667, 0.4233], ["N", 0.8333, 0.5, 0.4233], ["N", 0.0, 0.8333, 0.4233], ["N", 1.0, 0.3333, 0.4233], ["Ga", 0.1667, 0.6667, 0.386], ["Ga", 0.3333, 1.0, 0.386], ["Ga", 0.1667, 0.1667, 0.386], ["Ga", 0.3333, 0.5, 0.386], ["Ga", 0.5, 0.8333, 0.386], ["Ga", 0.5, 0.3333, 0.386], ["Ga", 0.6667, 0.6667, 0.386], ["Ga", 0.8333, 1.0, 0.386], ["Ga", 0.6667, 0.1667, 0.386], ["Ga", 0.8333, 0.5, 0.386], ["Ga", 0.0, 0.8333, 0.386], ["Ga", 1.0, 0.3333, 0.386], ["N", 0.0, 0.5, 0.3738], ["N", 0.1667, 0.8333, 0.3738], ["N", 0.0, 0.0, 0.3738], ["N", 0.1667, 0.3333, 0.3738], ["N", 0.3333, 0.6667, 0.3738], ["N", 0.3333, 0.1667, 0.3738], ["N", 0.5, 0.5, 0.3738], ["N", 0.6667, 0.8333, 0.3738], ["N", 0.5, 0.0, 0.3738], ["N", 0.6667, 0.3333, 0.3738], ["N", 0.8333, 0.6667, 0.3738], ["N", 0.8333, 0.1667, 0.3738], ["Ga", 0.0, 0.5, 0.3366], ["Ga", 0.1667, 0.8333, 0.3366], ["Ga", 0.0, 0.0, 0.3366], ["Ga", 0.1667, 0.3333, 0.3366], ["Ga", 0.3333, 0.6667, 0.3366], ["Ga", 0.3333, 0.1667, 0.3366], ["Ga", 0.5, 0.5, 0.3366], ["Ga", 0.6667, 0.8333, 0.3366], ["Ga", 0.5, 0.0, 0.3366], ["Ga", 0.6667, 0.3333, 0.3366], ["Ga", 0.8333, 0.6667, 0.3366], ["Ga", 0.8333, 0.1667, 0.3366], ["N", 0.1667, 0.6667, 0.3244], ["N", 0.3333, 1.0, 0.3244], ["N", 0.1667, 0.1667, 0.3244], ["N", 0.3333, 0.5, 0.3244], ["N", 0.5, 0.8333, 0.3244], ["N", 0.5, 0.3333, 0.3244], ["N", 0.6667, 0.6667, 0.3244], ["N", 0.8333, 1.0, 0.3244], ["N", 0.6667, 0.1667, 0.3244], ["N", 0.8333, 0.5, 0.3244], ["N", 0.0, 0.8333, 0.3244], ["N", 1.0, 0.3333, 0.3244], ["H", 0.3333, 1.0, 0.3049], ["H", 0.1667, 0.1667, 0.3049], ["H", 0.3333, 0.5, 0.3049], ["H", 0.5, 0.8333, 0.3049], ["H", 0.6667, 0.6667, 0.3049], ["H", 0.6667, 0.1667, 0.3049], ["H", 0.8333, 0.5, 0.3049], ["H", 0.0, 0.8333, 0.3049], ["H", 1.0, 0.3333, 0.3049], ["Ga", 0.9932, 0.4967, 0.9978], ["Ga", 0.1658, 0.8283, 0.9965], ["Ga", 0.9987, 0.9984, 0.0076], ["Ga", 0.1754, 0.3497, 0.9964], ["Ga", 0.3496, 0.6787, 0.999], ["Ga", 0.3231, 0.1583, 0.9963], ["Ga", 0.5142, 0.4954, 0.0042], ["Ga", 0.673, 0.8293, 0.0006], ["Ga", 0.5023, 0.0082, 0.0007], ["Ga", 0.6668, 0.3486, 0.0017], ["Ga", 0.8132, 0.6506, 0.0036], ["Ga", 0.8365, 0.1643, 0.9977], ["N", 0.1695, 0.6628, 0.0099], ["N", 0.3258, 0.9958, 0.0113], ["N", 0.1643, 0.1716, 0.0108], ["N", 0.3456, 0.5056, 0.0109], ["N", 0.5114, 0.8437, 0.0126], ["N", 0.4879, 0.3175, 0.0131], ["N", 0.6638, 0.6676, 0.0162], ["N", 0.8326, 0.0, 0.0133], ["N", 0.6749, 0.1794, 0.0109], ["N", 0.8377, 0.5012, 0.0145], ["N", 0.9926, 0.8247, 0.0104], ["N", 0.0025, 0.3343, 0.0103], ["Ga", 0.167, 0.6658, 0.048], ["Ga", 0.3321, 0.9996, 0.0485], ["Ga", 0.1698, 0.1708, 0.0492], ["Ga", 0.334, 0.5011, 0.049], ["Ga", 0.5011, 0.8344, 0.0494], ["Ga", 0.498, 0.3298, 0.0502], ["Ga", 0.6663, 0.6677, 0.052], ["Ga", 0.831, 0.0004, 0.0504], ["Ga", 0.6684, 0.1683, 0.0488], ["Ga", 0.8347, 0.4991, 0.0508], ["Ga", 0.0003, 0.8305, 0.0499], ["Ga", 0.0004, 0.3334, 0.0481], ["N", 0.0, 0.5, 0.0617], ["N", 0.1667, 0.8333, 0.0617], ["N", 0.0, 0.0, 0.0617], ["N", 0.1667, 0.3333, 0.0617], ["N", 0.3333, 0.6667, 0.0617], ["N", 0.3333, 0.1667, 0.0617], ["N", 0.5, 0.5, 0.0617], ["N", 0.6667, 0.8333, 0.0617], ["N", 0.5, 0.0, 0.0617], ["N", 0.6667, 0.3333, 0.0617], ["N", 0.8333, 0.6667, 0.0617], ["N", 0.8333, 0.1667, 0.0617], ["Ga", 0.0, 0.5, 0.0989], ["Ga", 0.1667, 0.8333, 0.0989], ["Ga", 0.0, 0.0, 0.0989], ["Ga", 0.1667, 0.3333, 0.0989], ["Ga", 0.3333, 0.6667, 0.0989], ["Ga", 0.3333, 0.1667, 0.0989], ["Ga", 0.5, 0.5, 0.0989], ["Ga", 0.6667, 0.8333, 0.0989], ["Ga", 0.5, 0.0, 0.0989], ["Ga", 0.6667, 0.3333, 0.0989], ["Ga", 0.8333, 0.6667, 0.0989], ["Ga", 0.8333, 0.1667, 0.0989], ["N", 0.1667, 0.6667, 0.1111], ["N", 0.3333, 1.0, 0.1111], ["N", 0.1667, 0.1667, 0.1111], ["N", 0.3333, 0.5, 0.1111], ["N", 0.5, 0.8333, 0.1111], ["N", 0.5, 0.3333, 0.1111], ["N", 0.6667, 0.6667, 0.1111], ["N", 0.8333, 1.0, 0.1111], ["N", 0.6667, 0.1667, 0.1111], ["N", 0.8333, 0.5, 0.1111], ["N", 0.0, 0.8333, 0.1111], ["N", 1.0, 0.3333, 0.1111], ["Ga", 0.1667, 0.6667, 0.1484], ["Ga", 0.3333, 1.0, 0.1484], ["Ga", 0.1667, 0.1667, 0.1484], ["Ga", 0.3333, 0.5, 0.1484], ["Ga", 0.5, 0.8333, 0.1484], ["Ga", 0.5, 0.3333, 0.1484], ["Ga", 0.6667, 0.6667, 0.1484], ["Ga", 0.8333, 1.0, 0.1484], ["Ga", 0.6667, 0.1667, 0.1484], ["Ga", 0.8333, 0.5, 0.1484], ["Ga", 0.0, 0.8333, 0.1484], ["Ga", 1.0, 0.3333, 0.1484], ["N", 0.0, 0.5, 0.1606], ["N", 0.1667, 0.8333, 0.1606], ["N", 0.0, 0.0, 0.1606], ["N", 0.1667, 0.3333, 0.1606], ["N", 0.3333, 0.6667, 0.1606], ["N", 0.3333, 0.1667, 0.1606], ["N", 0.5, 0.5, 0.1606], ["N", 0.6667, 0.8333, 0.1606], ["N", 0.5, 0.0, 0.1606], ["N", 0.6667, 0.3333, 0.1606], ["N", 0.8333, 0.6667, 0.1606], ["N", 0.8333, 0.1667, 0.1606], ["Ga", 0.0, 0.5, 0.1979], ["Ga", 0.1667, 0.8333, 0.1979], ["Ga", 0.0, 0.0, 0.1979], ["Ga", 0.1667, 0.3333, 0.1979], ["Ga", 0.3333, 0.6667, 0.1979], ["Ga", 0.3333, 0.1667, 0.1979], ["Ga", 0.5, 0.5, 0.1979], ["Ga", 0.6667, 0.8333, 0.1979], ["Ga", 0.5, 0.0, 0.1979], ["Ga", 0.6667, 0.3333, 0.1979], ["Ga", 0.8333, 0.6667, 0.1979], ["Ga", 0.8333, 0.1667, 0.1979], ["N", 0.1667, 0.6667, 0.2101], ["N", 0.3333, 1.0, 0.2101], ["N", 0.1667, 0.1667, 0.2101], ["N", 0.3333, 0.5, 0.2101], ["N", 0.5, 0.8333, 0.2101], ["N", 0.5, 0.3333, 0.2101], ["N", 0.6667, 0.6667, 0.2101], ["N", 0.8333, 1.0, 0.2101], ["N", 0.6667, 0.1667, 0.2101], ["N", 0.8333, 0.5, 0.2101], ["N", 0.0, 0.8333, 0.2101], ["N", 1.0, 0.3333, 0.2101], ["H", 0.3333, 1.0, 0.2295], ["H", 0.1667, 0.1667, 0.2295], ["H", 0.3333, 0.5, 0.2295], ["H", 0.5, 0.8333, 0.2295], ["H", 0.6667, 0.6667, 0.2295], ["H", 0.6667, 0.1667, 0.2295], ["H", 0.8333, 0.5, 0.2295], ["H", 0.0, 0.8333, 0.2295], ["H", 1.0, 0.3333, 0.2295], ["Sr", 0.8051, 0.0654, 0.6518], ["O", 0.9076, 0.9473, 0.6234], ["Sr", 0.2709, 0.6375, 0.8153], ["O", 0.9383, 0.2874, 0.6224], ["O", 0.9975, 0.0328, 0.9058], ["Dy", 0.4522, 0.3568, 0.6523], ["Sr", 0.903, 0.687, 0.9457], ["O", 0.9392, 0.4882, 0.964], ["O", 0.3611, 0.4958, 0.6689], ["O", 0.0524, 0.5963, 0.8379], ["O", 0.3784, 0.043, 0.8813], ["O", 0.0712, 0.4861, 0.6753], ["Sr", 0.4838, 0.5694, 0.9479], ["O", 0.4128, 0.8867, 0.8188], ["O", 0.9118, 0.6134, 0.6195], ["Sr", 0.1741, 0.6064, 0.9442], ["Sr", 0.1223, 0.3112, 0.7094], ["O", 0.1222, 0.967, 0.8389], ["O", 0.2013, 0.731, 0.9058], ["Sr", 0.684, 0.9424, 0.7091], ["O", 0.552, 0.745, 0.9174], ["O", 0.6295, 0.1205, 0.677], ["Sr", 0.635, 0.1825, 0.8784], ["Sr", 0.5274, 0.5515, 0.7082], ["O", 0.9255, 0.1739, 0.834], ["Sr", 0.342, 0.8305, 0.595], ["O", 0.2435, 0.5902, 0.6206], ["Sr", 0.2368, 0.7087, 0.7099], ["O", 0.4882, 0.1053, 0.7633], ["O", 0.636, 0.4802, 0.6761], ["O", 0.5631, 0.9406, 0.623], ["Dy", 0.6059, 0.9131, 0.9475], ["Sr", 0.752, 0.1831, 0.7572], ["Sr", 0.0105, 0.8323, 0.5955], ["O", 0.3272, 0.3218, 0.7358], ["Sr", 0.2428, 0.0854, 0.7581], ["O", 0.3978, 0.7125, 0.9649], ["Sr", 0.1049, 0.6958, 0.6509], ["O", 0.8823, 0.6945, 0.9021], ["O", 0.8691, 0.2081, 0.719], ["Dy", 0.0478, 0.5279, 0.7593], ["O", 0.8035, 0.0883, 0.57], ["Dy", 0.3069, 0.4396, 0.7687], ["O", 0.9931, 0.9244, 0.781], ["O", 0.5866, 0.0447, 0.9187], ["Dy", 0.4395, 0.8732, 0.7704], ["O", 0.6514, 0.8141, 0.6703], ["O", 0.1982, 0.3879, 0.9619], ["Dy", 0.459, 0.0423, 0.6498], ["Dy", 0.1244, 0.0304, 0.6539], ["Dy", 0.4577, 0.7151, 0.6501], ["O", 0.4739, 0.0448, 0.5701], ["Sr", 0.0211, 0.1654, 0.5948], ["O", 0.2672, 0.3056, 0.6201], ["Sr", 0.0798, 0.125, 0.8108], ["O", 0.974, 0.5782, 0.7241], ["O", 0.7243, 0.7563, 0.7281], ["O", 0.6863, 0.9732, 0.8702], ["O", 0.1429, 0.8104, 0.962], ["O", 0.6369, 0.2247, 0.8309], ["Dy", 0.1372, 0.3866, 0.6477], ["O", 0.5169, 0.0295, 0.9667], ["Sr", 0.7617, 0.8239, 0.8929], ["Sr", 0.3452, 0.0009, 0.9362], ["Sr", 0.0067, 0.4939, 0.5934], ["O", 0.2884, 0.15, 0.9623], ["Sr", 0.9269, 0.1643, 0.8778], ["O", 0.6624, 0.503, 0.9778], ["Sr", 0.6823, 0.5009, 0.597], ["O", 0.8695, 0.3323, 0.8983], ["O", 0.1325, 0.7459, 0.5689], ["O", 0.8354, 0.1218, 0.9634], ["Sr", 0.7275, 0.7966, 0.7714], ["O", 0.3499, 0.8244, 0.6665], ["O", 0.1951, 0.7249, 0.7788], ["O", 0.4664, 0.426, 0.5697], ["O", 0.347, 0.1465, 0.6693], ["O", 0.7577, 0.3728, 0.5694], ["O", 0.0581, 0.1792, 0.6672], ["Sr", 0.3461, 0.1643, 0.5921], ["Sr", 0.44, 0.8485, 0.8876], ["Sr", 0.4356, 0.0732, 0.7124], ["O", 0.535, 0.2569, 0.6232], ["Sr", 0.0723, 0.1472, 0.946], ["O", 0.155, 0.385, 0.5698], ["Sr", 0.9903, 0.5711, 0.8822], ["O", 0.235, 0.9572, 0.6235], ["O", 0.0086, 0.831, 0.6719], ["Sr", 0.7803, 0.7067, 0.6524], ["Sr", 0.3723, 0.0667, 0.8343], ["O", 0.2116, 0.5129, 0.7377], ["O", 0.4211, 0.6954, 0.5693], ["Sr", 0.7711, 0.2677, 0.94], ["O", 0.1057, 0.0415, 0.5676], ["Dy", 0.3529, 0.5025, 0.5945], ["Sr", 0.9137, 0.3698, 0.8187], ["Sr", 0.1217, 0.9233, 0.8831], ["Sr", 0.5763, 0.3067, 0.7909], ["O", 0.7961, 0.7147, 0.5693], ["Sr", 0.9622, 0.7859, 0.7183], ["O", 0.4685, 0.8772, 0.7292], ["Sr", 0.8368, 0.3818, 0.6926], ["O", 0.1188, 0.4114, 0.7896], ["O", 0.5534, 0.6212, 0.6194], ["O", 0.3303, 0.2615, 0.7946], ["O", 0.8298, 0.4042, 0.7784], ["O", 0.6707, 0.9711, 0.779], ["Sr", 0.6848, 0.175, 0.5979], ["O", 0.2073, 0.9256, 0.7241], ["Sr", 0.6697, 0.0136, 0.8247], ["Sr", 0.6862, 0.8415, 0.5933], ["Sr", 0.0546, 0.7806, 0.8083], ["O", 0.7015, 0.7944, 0.9672], ["O", 0.4574, 0.6502, 0.7822]]}, "structure_after_r2scan": {"lattice_angstrom": [[9.567, 5.524, 0.0], [-9.567, 5.524, 0.0], [0.0, 0.0, 52.498]], "sites_fractional": [["Ga", 0.001, 0.5021, 0.5286], ["Ga", 0.158, 0.8179, 0.5365], ["Ga", 0.016, 0.0038, 0.536], ["Ga", 0.1651, 0.3425, 0.5362], ["Ga", 0.3471, 0.6689, 0.5365], ["Ga", 0.3313, 0.1648, 0.5285], ["Ga", 0.4926, 0.4869, 0.5365], ["Ga", 0.6682, 0.8321, 0.5288], ["Ga", 0.4964, 0.0088, 0.537], ["Ga", 0.6811, 0.3368, 0.5368], ["Ga", 0.8274, 0.6752, 0.5367], ["Ga", 0.8249, 0.1519, 0.5371], ["N", 0.1763, 0.6629, 0.5218], ["N", 0.323, 0.9916, 0.5224], ["N", 0.1702, 0.1782, 0.5216], ["N", 0.3351, 0.4997, 0.5225], ["N", 0.5043, 0.8435, 0.5227], ["N", 0.5075, 0.3286, 0.5226], ["N", 0.6555, 0.6578, 0.5218], ["N", 0.8422, 0.9963, 0.5223], ["N", 0.6677, 0.1659, 0.523], ["N", 0.8364, 0.5107, 0.5223], ["N", 0.9999, 0.8312, 0.5227], ["N", 0.9903, 0.3267, 0.5229], ["Ga", 0.1698, 0.6679, 0.4848], ["Ga", 0.3319, 0.997, 0.485], ["Ga", 0.1656, 0.1684, 0.4846], ["Ga", 0.3337, 0.5001, 0.4858], ["Ga", 0.4989, 0.8349, 0.4852], ["Ga", 0.5029, 0.3345, 0.4851], ["Ga", 0.6652, 0.6638, 0.4848], ["Ga", 0.8363, 0.0013, 0.485], ["Ga", 0.6668, 0.1666, 0.4861], ["Ga", 0.832, 0.5017, 0.485], ["Ga", 0.9999, 0.8329, 0.4859], ["Ga", 0.9986, 0.3305, 0.4852], ["N", 0.0, 0.5, 0.4728], ["N", 0.1667, 0.8333, 0.4728], ["N", 0.0, 0.0, 0.4728], ["N", 0.1667, 0.3333, 0.4728], ["N", 0.3333, 0.6667, 0.4728], ["N", 0.3333, 0.1667, 0.4728], ["N", 0.5, 0.5, 0.4728], ["N", 0.6667, 0.8333, 0.4728], ["N", 0.5, 0.0, 0.4728], ["N", 0.6667, 0.3333, 0.4728], ["N", 0.8333, 0.6667, 0.4728], ["N", 0.8333, 0.1667, 0.4728], ["Ga", 0.0, 0.5, 0.4355], ["Ga", 0.1667, 0.8333, 0.4355], ["Ga", 0.0, 0.0, 0.4355], ["Ga", 0.1667, 0.3333, 0.4355], ["Ga", 0.3333, 0.6667, 0.4355], ["Ga", 0.3333, 0.1667, 0.4355], ["Ga", 0.5, 0.5, 0.4355], ["Ga", 0.6667, 0.8333, 0.4355], ["Ga", 0.5, 0.0, 0.4355], ["Ga", 0.6667, 0.3333, 0.4355], ["Ga", 0.8333, 0.6667, 0.4355], ["Ga", 0.8333, 0.1667, 0.4355], ["N", 0.1667, 0.6667, 0.4233], ["N", 0.3333, 1.0, 0.4233], ["N", 0.1667, 0.1667, 0.4233], ["N", 0.3333, 0.5, 0.4233], ["N", 0.5, 0.8333, 0.4233], ["N", 0.5, 0.3333, 0.4233], ["N", 0.6667, 0.6667, 0.4233], ["N", 0.8333, 1.0, 0.4233], ["N", 0.6667, 0.1667, 0.4233], ["N", 0.8333, 0.5, 0.4233], ["N", 0.0, 0.8333, 0.4233], ["N", 1.0, 0.3333, 0.4233], ["Ga", 0.1667, 0.6667, 0.386], ["Ga", 0.3333, 1.0, 0.386], ["Ga", 0.1667, 0.1667, 0.386], ["Ga", 0.3333, 0.5, 0.386], ["Ga", 0.5, 0.8333, 0.386], ["Ga", 0.5, 0.3333, 0.386], ["Ga", 0.6667, 0.6667, 0.386], ["Ga", 0.8333, 1.0, 0.386], ["Ga", 0.6667, 0.1667, 0.386], ["Ga", 0.8333, 0.5, 0.386], ["Ga", 0.0, 0.8333, 0.386], ["Ga", 1.0, 0.3333, 0.386], ["N", 0.0, 0.5, 0.3738], ["N", 0.1667, 0.8333, 0.3738], ["N", 0.0, 0.0, 0.3738], ["N", 0.1667, 0.3333, 0.3738], ["N", 0.3333, 0.6667, 0.3738], ["N", 0.3333, 0.1667, 0.3738], ["N", 0.5, 0.5, 0.3738], ["N", 0.6667, 0.8333, 0.3738], ["N", 0.5, 0.0, 0.3738], ["N", 0.6667, 0.3333, 0.3738], ["N", 0.8333, 0.6667, 0.3738], ["N", 0.8333, 0.1667, 0.3738], ["Ga", 0.0, 0.5, 0.3366], ["Ga", 0.1667, 0.8333, 0.3366], ["Ga", 0.0, 0.0, 0.3366], ["Ga", 0.1667, 0.3333, 0.3366], ["Ga", 0.3333, 0.6667, 0.3366], ["Ga", 0.3333, 0.1667, 0.3366], ["Ga", 0.5, 0.5, 0.3366], ["Ga", 0.6667, 0.8333, 0.3366], ["Ga", 0.5, 0.0, 0.3366], ["Ga", 0.6667, 0.3333, 0.3366], ["Ga", 0.8333, 0.6667, 0.3366], ["Ga", 0.8333, 0.1667, 0.3366], ["N", 0.1667, 0.6667, 0.3244], ["N", 0.3333, 1.0, 0.3244], ["N", 0.1667, 0.1667, 0.3244], ["N", 0.3333, 0.5, 0.3244], ["N", 0.5, 0.8333, 0.3244], ["N", 0.5, 0.3333, 0.3244], ["N", 0.6667, 0.6667, 0.3244], ["N", 0.8333, 1.0, 0.3244], ["N", 0.6667, 0.1667, 0.3244], ["N", 0.8333, 0.5, 0.3244], ["N", 0.0, 0.8333, 0.3244], ["N", 1.0, 0.3333, 0.3244], ["H", 0.3333, 1.0, 0.3049], ["H", 0.1667, 0.1667, 0.3049], ["H", 0.3333, 0.5, 0.3049], ["H", 0.5, 0.8333, 0.3049], ["H", 0.6667, 0.6667, 0.3049], ["H", 0.6667, 0.1667, 0.3049], ["H", 0.8333, 0.5, 0.3049], ["H", 0.0, 0.8333, 0.3049], ["H", 1.0, 0.3333, 0.3049], ["Ga", 0.9919, 0.4976, 0.9976], ["Ga", 0.1647, 0.8299, 0.9963], ["Ga", 0.9975, 0.9986, 0.0072], ["Ga", 0.1741, 0.3505, 0.9963], ["Ga", 0.3477, 0.6792, 0.9988], ["Ga", 0.3229, 0.1602, 0.996], ["Ga", 0.5144, 0.4973, 0.0037], ["Ga", 0.6716, 0.8305, 0.0], ["Ga", 0.4994, 0.0075, 0.0004], ["Ga", 0.6659, 0.3474, 0.0019], ["Ga", 0.811, 0.6499, 0.0028], ["Ga", 0.8346, 0.1648, 0.9975], ["N", 0.1683, 0.6639, 0.01], ["N", 0.3246, 0.9974, 0.0114], ["N", 0.1633, 0.1721, 0.0109], ["N", 0.345, 0.5065, 0.0109], ["N", 0.51, 0.8441, 0.0126], ["N", 0.4887, 0.32, 0.013], ["N", 0.6635, 0.6693, 0.016], ["N", 0.8317, 0.0007, 0.0131], ["N", 0.6728, 0.1783, 0.011], ["N", 0.8358, 0.5013, 0.0145], ["N", 0.9911, 0.8248, 0.0104], ["N", 0.0009, 0.3349, 0.0104], ["Ga", 0.1668, 0.6659, 0.0478], ["Ga", 0.3317, 0.9997, 0.0484], ["Ga", 0.1694, 0.1708, 0.049], ["Ga", 0.3342, 0.5012, 0.0487], ["Ga", 0.5011, 0.8345, 0.0492], ["Ga", 0.4979, 0.3301, 0.05], ["Ga", 0.6664, 0.6679, 0.0516], ["Ga", 0.8308, 0.0003, 0.0501], ["Ga", 0.6681, 0.1681, 0.0486], ["Ga", 0.8346, 0.4995, 0.0506], ["Ga", 0.9999, 0.8302, 0.0494], ["Ga", 0.0001, 0.3336, 0.0479], ["N", 0.0, 0.5, 0.0617], ["N", 0.1667, 0.8333, 0.0617], ["N", 0.0, 0.0, 0.0617], ["N", 0.1667, 0.3333, 0.0617], ["N", 0.3333, 0.6667, 0.0617], ["N", 0.3333, 0.1667, 0.0617], ["N", 0.5, 0.5, 0.0617], ["N", 0.6667, 0.8333, 0.0617], ["N", 0.5, 0.0, 0.0617], ["N", 0.6667, 0.3333, 0.0617], ["N", 0.8333, 0.6667, 0.0617], ["N", 0.8333, 0.1667, 0.0617], ["Ga", 0.0, 0.5, 0.0989], ["Ga", 0.1667, 0.8333, 0.0989], ["Ga", 0.0, 0.0, 0.0989], ["Ga", 0.1667, 0.3333, 0.0989], ["Ga", 0.3333, 0.6667, 0.0989], ["Ga", 0.3333, 0.1667, 0.0989], ["Ga", 0.5, 0.5, 0.0989], ["Ga", 0.6667, 0.8333, 0.0989], ["Ga", 0.5, 0.0, 0.0989], ["Ga", 0.6667, 0.3333, 0.0989], ["Ga", 0.8333, 0.6667, 0.0989], ["Ga", 0.8333, 0.1667, 0.0989], ["N", 0.1667, 0.6667, 0.1111], ["N", 0.3333, 1.0, 0.1111], ["N", 0.1667, 0.1667, 0.1111], ["N", 0.3333, 0.5, 0.1111], ["N", 0.5, 0.8333, 0.1111], ["N", 0.5, 0.3333, 0.1111], ["N", 0.6667, 0.6667, 0.1111], ["N", 0.8333, 1.0, 0.1111], ["N", 0.6667, 0.1667, 0.1111], ["N", 0.8333, 0.5, 0.1111], ["N", 0.0, 0.8333, 0.1111], ["N", 1.0, 0.3333, 0.1111], ["Ga", 0.1667, 0.6667, 0.1484], ["Ga", 0.3333, 1.0, 0.1484], ["Ga", 0.1667, 0.1667, 0.1484], ["Ga", 0.3333, 0.5, 0.1484], ["Ga", 0.5, 0.8333, 0.1484], ["Ga", 0.5, 0.3333, 0.1484], ["Ga", 0.6667, 0.6667, 0.1484], ["Ga", 0.8333, 1.0, 0.1484], ["Ga", 0.6667, 0.1667, 0.1484], ["Ga", 0.8333, 0.5, 0.1484], ["Ga", 0.0, 0.8333, 0.1484], ["Ga", 1.0, 0.3333, 0.1484], ["N", 0.0, 0.5, 0.1606], ["N", 0.1667, 0.8333, 0.1606], ["N", 0.0, 0.0, 0.1606], ["N", 0.1667, 0.3333, 0.1606], ["N", 0.3333, 0.6667, 0.1606], ["N", 0.3333, 0.1667, 0.1606], ["N", 0.5, 0.5, 0.1606], ["N", 0.6667, 0.8333, 0.1606], ["N", 0.5, 0.0, 0.1606], ["N", 0.6667, 0.3333, 0.1606], ["N", 0.8333, 0.6667, 0.1606], ["N", 0.8333, 0.1667, 0.1606], ["Ga", 0.0, 0.5, 0.1979], ["Ga", 0.1667, 0.8333, 0.1979], ["Ga", 0.0, 0.0, 0.1979], ["Ga", 0.1667, 0.3333, 0.1979], ["Ga", 0.3333, 0.6667, 0.1979], ["Ga", 0.3333, 0.1667, 0.1979], ["Ga", 0.5, 0.5, 0.1979], ["Ga", 0.6667, 0.8333, 0.1979], ["Ga", 0.5, 0.0, 0.1979], ["Ga", 0.6667, 0.3333, 0.1979], ["Ga", 0.8333, 0.6667, 0.1979], ["Ga", 0.8333, 0.1667, 0.1979], ["N", 0.1667, 0.6667, 0.2101], ["N", 0.3333, 1.0, 0.2101], ["N", 0.1667, 0.1667, 0.2101], ["N", 0.3333, 0.5, 0.2101], ["N", 0.5, 0.8333, 0.2101], ["N", 0.5, 0.3333, 0.2101], ["N", 0.6667, 0.6667, 0.2101], ["N", 0.8333, 1.0, 0.2101], ["N", 0.6667, 0.1667, 0.2101], ["N", 0.8333, 0.5, 0.2101], ["N", 0.0, 0.8333, 0.2101], ["N", 1.0, 0.3333, 0.2101], ["H", 0.3333, 1.0, 0.2295], ["H", 0.1667, 0.1667, 0.2295], ["H", 0.3333, 0.5, 0.2295], ["H", 0.5, 0.8333, 0.2295], ["H", 0.6667, 0.6667, 0.2295], ["H", 0.6667, 0.1667, 0.2295], ["H", 0.8333, 0.5, 0.2295], ["H", 0.0, 0.8333, 0.2295], ["H", 1.0, 0.3333, 0.2295], ["Sr", 0.7919, 0.062, 0.6522], ["O", 0.8975, 0.9435, 0.6233], ["Sr", 0.2465, 0.6433, 0.817], ["O", 0.9266, 0.2813, 0.6221], ["O", 0.9854, 0.035, 0.9064], ["Dy", 0.4357, 0.3474, 0.6525], ["Sr", 0.9002, 0.692, 0.9451], ["O", 0.9392, 0.4922, 0.964], ["O", 0.3463, 0.4909, 0.668], ["O", 0.0202, 0.5965, 0.8372], ["O", 0.3638, 0.0522, 0.8844], ["O", 0.0514, 0.4772, 0.6755], ["Sr", 0.4799, 0.5721, 0.9475], ["O", 0.3978, 0.863, 0.838], ["O", 0.8985, 0.6072, 0.6189], ["Sr", 0.172, 0.6153, 0.9436], ["Sr", 0.0945, 0.31, 0.7103], ["O", 0.1032, 0.9681, 0.8399], ["O", 0.1845, 0.7382, 0.906], ["Sr", 0.6618, 0.9385, 0.7085], ["O", 0.5374, 0.745, 0.9173], ["O", 0.6127, 0.1131, 0.6765], ["Sr", 0.6231, 0.1789, 0.8786], ["Sr", 0.5012, 0.5401, 0.7087], ["O", 0.9036, 0.1751, 0.8337], ["Sr", 0.33, 0.8249, 0.5954], ["O", 0.2302, 0.5828, 0.6203], ["Sr", 0.2062, 0.6979, 0.7086], ["O", 0.4592, 0.0977, 0.7624], ["O", 0.6163, 0.4712, 0.6766], ["O", 0.5493, 0.9371, 0.6226], ["Dy", 0.5986, 0.9154, 0.9466], ["Sr", 0.7285, 0.1827, 0.7582], ["Sr", 0.9989, 0.827, 0.5958], ["O", 0.3027, 0.3293, 0.7353], ["Sr", 0.2163, 0.0858, 0.7576], ["O", 0.3943, 0.7146, 0.9649], ["Sr", 0.0876, 0.6887, 0.6506], ["O", 0.8691, 0.698, 0.9019], ["O", 0.8415, 0.1993, 0.7195], ["Dy", 0.0263, 0.5377, 0.7611], ["O", 0.7942, 0.0845, 0.5697], ["Dy", 0.2794, 0.4443, 0.769], ["O", 0.9657, 0.927, 0.7817], ["O", 0.5836, 0.0528, 0.9189], ["Dy", 0.4114, 0.862, 0.7665], ["O", 0.6382, 0.8128, 0.6692], ["O", 0.1957, 0.3911, 0.962], ["Dy", 0.4438, 0.0336, 0.6497], ["Dy", 0.1076, 0.0237, 0.6539], ["Dy", 0.4417, 0.7078, 0.65], ["O", 0.4648, 0.04, 0.5698], ["Sr", 0.0113, 0.1609, 0.5953], ["O", 0.2541, 0.3003, 0.6201], ["Sr", 0.0627, 0.129, 0.8114], ["O", 0.9534, 0.5769, 0.7245], ["O", 0.6979, 0.7515, 0.728], ["O", 0.6826, 0.9807, 0.8715], ["O", 0.14, 0.815, 0.9621], ["O", 0.6066, 0.2109, 0.8301], ["Dy", 0.1246, 0.3807, 0.6482], ["O", 0.5093, 0.0282, 0.9667], ["Sr", 0.7493, 0.8286, 0.8931], ["Sr", 0.3435, 0.0088, 0.9345], ["Sr", 0.9954, 0.4868, 0.5942], ["O", 0.2894, 0.1576, 0.9622], ["Sr", 0.919, 0.1689, 0.8775], ["O", 0.6633, 0.5079, 0.9772], ["Sr", 0.6699, 0.4951, 0.5973], ["O", 0.8581, 0.3357, 0.8976], ["O", 0.1216, 0.7403, 0.5684], ["O", 0.831, 0.1233, 0.9633], ["Sr", 0.7015, 0.7981, 0.7713], ["O", 0.3323, 0.8161, 0.6653], ["O", 0.179, 0.7399, 0.7813], ["O", 0.4568, 0.4225, 0.5694], ["O", 0.3303, 0.137, 0.6687], ["O", 0.7495, 0.3693, 0.5694], ["O", 0.0432, 0.1742, 0.6673], ["Sr", 0.3322, 0.1573, 0.5932], ["Sr", 0.4218, 0.8468, 0.8847], ["Sr", 0.411, 0.0661, 0.7118], ["O", 0.5224, 0.2537, 0.6231], ["Sr", 0.0681, 0.1511, 0.9458], ["O", 0.147, 0.3798, 0.5696], ["Sr", 0.9758, 0.5744, 0.8818], ["O", 0.2192, 0.9505, 0.6231], ["O", 0.9922, 0.8237, 0.6715], ["Sr", 0.7611, 0.698, 0.6533], ["Sr", 0.3517, 0.0505, 0.8378], ["O", 0.1811, 0.5148, 0.7386], ["O", 0.4114, 0.6913, 0.5695], ["Sr", 0.768, 0.2711, 0.9396], ["O", 0.0972, 0.0375, 0.5676], ["Dy", 0.3419, 0.4972, 0.5951], ["Sr", 0.8855, 0.3682, 0.8186], ["Sr", 0.1053, 0.9227, 0.8845], ["Sr", 0.5446, 0.299, 0.7909], ["O", 0.7869, 0.7116, 0.5688], ["Sr", 0.9378, 0.782, 0.7183], ["O", 0.4401, 0.8671, 0.7267], ["Sr", 0.8134, 0.3745, 0.6932], ["O", 0.094, 0.4198, 0.7899], ["O", 0.5408, 0.6166, 0.6193], ["O", 0.3046, 0.273, 0.7927], ["O", 0.8046, 0.4078, 0.7783], ["O", 0.634, 0.966, 0.7791], ["Sr", 0.6735, 0.1705, 0.5984], ["O", 0.1835, 0.9218, 0.7245], ["Sr", 0.648, 0.0038, 0.826], ["Sr", 0.6746, 0.8373, 0.5947], ["Sr", 0.0196, 0.7808, 0.8093], ["O", 0.6978, 0.7978, 0.9666], ["O", 0.4252, 0.6602, 0.7812]]}, "definitions": "The barrier for holes is the channel's valence edge less the insulator's, and that for electrons is the insulator's conduction edge less the channel's. By our own rule, the glass's valence edge passes over one filled level for every 20 anions, which in oxides usually puts it 0.2 to 0.7 eV under the highest, and with nitrogen can put it further. Its conduction edge passes over up to as many empty levels that are spread over fewer than ten atoms.", "run_times": ["r²SCAN and HSE06 on the channel's crystal in our DFT code (4 atoms): 11 s on 16 vCPUs (Intel Xeon).", "melt, quench and vibrations of the glass with PET-MAD, 6 runs (105 atoms): 1,818 to 2,003 s each on 4 vCPUs (AMD EPYC).", "r²SCAN relaxation of the glass in our DFT code, 6 runs (105 atoms): 245 to 2,579 s each on 16 vCPUs (Intel Xeon).", "levels of the glass in our DFT code, once with HSE06 and twice with dielectric-dependent PBE0, 6 runs (105 atoms): 452 to 1,452 s each on 16 vCPUs (Intel Xeon).", "melt and quench of the insulator on the channel with PET-MAD, 10 runs (282 atoms): 1,209 to 2,496 s each on 16 vCPUs (AMD EPYC).", "r²SCAN relaxation of the stack in our DFT code, 10 runs (372 atoms): 518 to 2,574 s each on 16 vCPUs (Intel Xeon)."]}